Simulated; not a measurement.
{"formula": "ZnFe2O4", "space_group": "Fd-3m", "property": "phonon spectrum", "method": {"name": "harmonic phonons by finite displacements in r²SCAN+U", "program": "The DFT code for the forces and phonopy 4.13 for the interpolation, with our own scripts for the force constants and sums", "known_error": "In our tests of r²SCAN on magnetic insulators, mostly with a U, the highest optical frequency at Γ, without any longitudinal shift, was typically 1% from the measured one and at worst 35% (17 crystals), and the entropy, which lacks the spins' part, up to 22% too low (4)."}, "notes": ["The force constants are from frozen waves at 4 distinct wavevectors, on a superlattice that is at least 11 Å across.", "Its magnetic state has less symmetry than its space group, as has any distortion that comes with it, which can split modes, and where it makes two kinds of one named point, the softer is listed.", "The LO–TO splitting is from Born charges and ε∞ found by perturbation theory with PBEsol+U, on the crystal as relaxed in PBEsol+U, with a U of 3.5 eV on Fe, so the longitudinal modes and the highest frequency are less sure than the rest.", "The sums over the modes are given whether or not the crystal survives to each temperature, and leave out anharmonicity, thermal expansion and the spins' part.", "An instability between the calculated wavevectors could be missed, as could a weak one to a uniform strain.", "The Debye temperature is that of a Debye spectrum with the same mean frequency, and can lie far from the usual one, which rests on the sound waves.", "The dispersion's lines are in the reciprocal axes of the conventional cell, and run from Γ up to the wave that doubles the primitive cell. A point with * is interpolated, which is least sure for the lowest branches, and can make a real mode imaginary. At ζ = 0 the longitudinal modes have their shift for that direction. The moments make some equivalent directions unlike. Each line is only one of those, and its indices don't say which.", "The remaining notes are on the crystal's structure and ground state.", "In our tests on oxides, the gap in r²SCAN with a U missed measured ones by 0.5 eV on average, and was about as often too wide as too narrow.", "r²SCAN+U can choose the wrong magnetic order, or give one to a crystal that really has none."], "values": {"has_imaginary_modes": false, "highest_frequency_cm-1": 663, "optical_frequencies_at_gamma_cm-1": [124, 125, 125, 167, 167, 172, 176, 176, 176, 216, 219, 317, 317, 322, 327, 331, 331, 355, 355, 357, 357, 357, 369, 373, 373, 419, 445, 449, 449, 482, 486, 524, 524, 524, 573, 573, 574, 637, 663], "frequencies_at_zone_boundary_cm-1": {"L": [92, 93, 120, 120, 121, 156, 158, 161, 185, 197, 199, 240, 240, 241, 276, 305, 308, 332, 334, 339, 348, 349, 358, 376, 376, 383, 400, 401, 452, 453, 475, 477, 479, 520, 524, 526, 552, 553, 596, 604, 638, 646], "X": [117, 118, 119, 120, 161, 162, 163, 165, 181, 181, 234, 234, 244, 249, 266, 267, 330, 334, 335, 340, 342, 348, 369, 369, 375, 378, 422, 424, 441, 442, 498, 506, 517, 518, 522, 524, 534, 537, 597, 605, 617, 628]}, "dispersion_cm-1": {"(ζ, 0, 0)": {"ζ = 0": [0, 0, 0, 124, 125, 125, 167, 167, 172, 176, 176, 176, 216, 219, 317, 317, 327, 331, 331, 344, 355, 355, 357, 357, 369, 373, 373, 419, 445, 449, 449, 482, 482, 486, 524, 524, 573, 573, 573, 598, 637, 663], "ζ = 1/2*": [76, 76, 127, 127, 131, 144, 155, 170, 170, 179, 191, 191, 206, 247, 307, 307, 328, 332, 338, 338, 344, 358, 358, 379, 379, 379, 390, 399, 451, 465, 465, 471, 494, 499, 520, 520, 563, 563, 584, 601, 626, 654], "ζ = 1": [117, 117, 117, 117, 161, 161, 162, 165, 179, 180, 233, 235, 244, 244, 266, 266, 329, 338, 339, 340, 340, 340, 374, 374, 379, 379, 424, 424, 440, 440, 502, 502, 517, 517, 521, 523, 535, 535, 596, 605, 616, 626]}, "(ζ, ζ, 0)": {"ζ = 0": [0, 0, 0, 124, 125, 125, 167, 167, 172, 176, 176, 176, 216, 219, 317, 319, 327, 331, 331, 341, 355, 356, 357, 357, 369, 372, 373, 419, 445, 449, 449, 480, 482, 486, 524, 524, 573, 573, 574, 600, 637, 663], "ζ = 1/2*": [84, 109, 127, 134, 136, 152, 159, 163, 173, 186, 196, 213, 229, 254, 291, 302, 313, 331, 337, 342, 353, 354, 364, 370, 373, 376, 402, 409, 443, 454, 466, 490, 493, 514, 517, 524, 556, 557, 591, 614, 620, 647], "ζ = 1": [117, 118, 119, 120, 161, 162, 163, 165, 181, 181, 234, 234, 244, 249, 266, 267, 330, 334, 335, 340, 342, 348, 369, 369, 375, 378, 422, 424, 441, 442, 498, 506, 517, 518, 522, 524, 534, 537, 597, 605, 617, 628]}, "(ζ, ζ, ζ)": {"ζ = 0": [0, 0, 0, 124, 125, 125, 167, 167, 172, 176, 176, 176, 216, 219, 317, 320, 327, 331, 331, 340, 355, 356, 357, 357, 369, 372, 373, 419, 445, 449, 449, 480, 482, 486, 524, 524, 572, 573, 574, 601, 637, 663], "ζ = 1/4*": [57, 58, 122, 125, 131, 133, 163, 165, 170, 177, 179, 191, 230, 231, 313, 315, 322, 333, 336, 338, 348, 351, 360, 361, 366, 389, 389, 399, 449, 451, 463, 479, 482, 498, 521, 522, 566, 567, 584, 609, 630, 658], "ζ = 1/2": [92, 93, 120, 120, 121, 156, 158, 161, 185, 197, 199, 240, 240, 241, 276, 305, 308, 332, 334, 339, 348, 349, 358, 376, 376, 383, 400, 401, 452, 453, 475, 477, 479, 520, 524, 526, 552, 553, 596, 604, 638, 646]}}, "density_of_states": {"bin_width_cm-1": 40, "percent_of_modes": [0, 1, 4, 11, 10, 4, 5, 5, 13, 10, 4, 7, 8, 8, 3, 6, 1]}, "mean_frequency_cm-1": 350, "mean_frequency_by_element_cm-1": {"Zn": 183, "Fe": 248, "O": 443}, "debye_temperature_of_the_mean_frequency_K": 672, "widest_gap_cm-1": 0, "zero_point_energy_meV_per_atom": 65.1, "vibrational_free_energy_meV_per_atom": {"50 K": 65, "100 K": 64, "200 K": 56, "298 K": 41, "600 K": -41, "1000 K": -207}, "vibrational_entropy_J_per_K_mol_atoms": {"50 K": 0.7, "100 K": 3.7, "200 K": 11.3, "298 K": 18.2, "600 K": 33.3, "1000 K": 45.5}, "isochoric_heat_capacity_J_per_K_mol_atoms": {"50 K": 2.1, "100 K": 7.0, "200 K": 15.2, "298 K": 19.3, "600 K": 23.3, "1000 K": 24.3}, "isochoric_specific_heat_at_298_K_J_per_g_K": 0.562, "mean_on_site_force_constant_N_per_m": {"Zn": 157, "Fe": 247, "O": 199}, "rms_displacement_along_one_axis_at_298_K_Å": {"Zn": 0.073, "Fe": 0.068, "O": 0.071}, "rms_displacement_along_one_axis_at_0_K_Å": {"Zn": 0.04, "Fe": 0.039, "O": 0.052}}, "measured": ["The measured heat capacity is 19.72 J/(K·mol of atoms), by adiabatic calorimetry (Westrum and Grimes, Journal of Physics and Chemistry of Solids, 1957).", "The measured standard entropy is 21.52 J/(K·mol of atoms), by adiabatic calorimetry (Westrum and Grimes, Journal of Physics and Chemistry of Solids, 1957).", "A measured heat capacity is at constant pressure, and so tends to lie above one at constant volume. It also includes any share of the spins and of the conduction electrons.", "A measured entropy includes any share of the spins and of the conduction electrons, and what expansion adds, which a value at a fixed volume leaves out.", "Measured: Debye temperature 518.8 K (single crystal, from elastic constants, from ultrasonic elastic constants of Watanabe et al.).", "Measured: Debye temperature 565.6 K (from elastic constants, from ultrasonic elastic constants of Li et al.).", "Measured: heat capacity 137.33 J/(mol K) (298 K).", "Measured: heat capacity 34.17 cal/(mol K) (normal spinel, 298.15 K, quenched sample).", "Measured: heat capacity 140 J/(mol K) (spinel).", "Measured: highest zone-centre phonon 647 cm⁻¹ (spinel, 300 K, Raman spectroscopy).", "Measured: standard entropy 150.7 J/(mol K) (franklinite, 298.15 K).", "Measured: standard entropy 153.3 J/(mol K) (cubic, 298 K).", "Measured: standard entropy 150.7 J/(mol K) (298.15 K, evaluated compilation)."], "structure": {"origin_choice": 2, "cell": {"a": 8.449}, "sites": [["Zn", "8a", 0.125, 0.125, 0.125], ["Fe", "16d", 0.5, 0.5, 0.5], ["O", "32e", 0.26, 0.26, 0.26]], "relaxed_in": "r²SCAN+U (U = 2.5 eV on Fe)", "starting_structure": "a measured one from the Crystallography Open Database"}, "ground_state": {"method": "r²SCAN+U", "program": "dft", "energy_above_hull_meV_per_atom": 0, "magnetic_order": "antiferromagnetic"}, "notes_on_the_results": {"notes": ["The optical frequencies at Γ are without the shift of the longitudinal modes, which takes none above the highest.", "The zone's boundary is listed only where a wave doubles the cell. The softest mode there has 56% of its kinetic energy on Fe, 23% on Zn and 21% on O, and moves the atoms mostly across the wavevector. Fe moves furthest.", "The spectrum has no gap wider than 6 cm⁻¹.", "The forces are those of its calculated antiferromagnetic order at 0 K."]}, "run_times": {"this_property": ["r²SCAN+U single point, 60 runs (spin-polarised): from 23 s (28 atoms, 108 k-points) to 2.4 min (56 atoms, 54 k-points) on 16 vCPUs (AMD EPYC), summing to 63 min.", "PBEsol+U single point (28 atoms, 36 k-points, spin-polarised): 20 s on 4 vCPUs (AMD EPYC).", "PBEsol+U single point (28 atoms, 150 k-points, spin-polarised): 18 s on 16 vCPUs (AMD EPYC).", "PBEsol+U relaxation (28 atoms, 36 k-points, spin-polarised, 5 steps): 13 s on 16 vCPUs (AMD EPYC).", "PBEsol+U single point with band energies, 2 runs (28 atoms, 150 k-points, spin-polarised): 28 s (bands at 33 k-points) and 44 s (bands at 65 k-points) on 16 vCPUs (AMD EPYC).", "PBEsol+U DFPT permittivity and Born charges with their ground state (28 atoms, 72 k-points, 144-point k-mesh for the field's response in a reduced basis, spin-polarised): 9.9 min on 32 vCPUs (AMD EPYC).", "phonopy, phonon spectrum and thermal properties from given force constants (14 atoms): 6 s on 4 vCPUs (AMD EPYC).", "phonopy, phonon density of states from given force constants (14 atoms): 4 s on 4 vCPUs (AMD EPYC).", "phonopy, phonon dispersion from given force constants (14 atoms): 2 s on 4 vCPUs (AMD EPYC).", "Together these used 23 vCPU-hours."]}}